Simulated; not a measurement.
{"formula": "CuIn5Te8", "space_group": "P-42m", "property": "orbital make-up of the electronic states", "method": {"name": "r²SCAN+rVV10, with Löwdin's projections of the states", "program": "our DFT code", "known_error": "In our tests on 61 crystals, our DFT code and VASP agreed within 0.05 eV on a centre and 1 point on a share nine times in ten, but another choice of orbitals often changes a share by 10 to 60% of itself, and typically moves a centre by 0.1 eV, or by 0.3 for an early metal's d and 0.7 for a metal's p."}, "notes": ["Our DFT code projects the states on free atoms' orbitals, made orthogonal by Löwdin's method, and our own script averages over energy, so counts and shares are approximate.", "A shell's centre is the mean energy of the middle 80% of its filled states, over all its element's atoms, and its marks are the means around their 10% and 90% points. Its count includes its share of the bonds, so a formally empty shell has one too.", "Energies are from the valence-band top, and states are counted down to −12 eV, or −17 for In 5s, In 5p, Te 5s and Te 5p. A shell may have gaps between its marks, so its centre is a mean and needn't be a level. Weight in a distant band can pull a mark far out, and the centre too.", "The shares of the highest filled and the lowest empty state are means over any states that are degenerate with them. Those within 0.3 eV can differ, since a flatter band nearby can outweigh that state.", "The rest of the states lies in shells that aren't named, such as most elements' outer s, or in no orbital, as between the atoms. Most metals' empty p shells aren't projected on, so their neighbours' counts and shares take in part of that weight.", "These states are calculated without spin–orbit coupling, which would split In 5p and Te 5p.", "The remaining notes are on the crystal's structure and ground state.", "r²SCAN+rVV10 puts Cu's and Ag's filled d levels too high, so such a compound's gap is typically 0.6 to 1.1 eV too narrow, and can close.", "With spin–orbit coupling a gap in r²SCAN+rVV10 is usually too narrow, so it needn't be nearer the real one than the gap without."], "values": {"filled_shells": {"Cu 3d": {"electrons_per_atom": 9.8, "centre_eV": -1.74, "lower_mark_eV": -2.8, "upper_mark_eV": -0.5}, "In 5s": {"electrons_per_atom": 1.1, "centre_eV": -6.25, "lower_mark_eV": -11.5, "upper_mark_eV": -3.7}, "In 5p": {"electrons_per_atom": 1.7, "centre_eV": null, "lower_mark_eV": null, "upper_mark_eV": -1.5}, "Te 5s": {"electrons_per_atom": 1.7, "centre_eV": -11.17, "lower_mark_eV": -12.0, "upper_mark_eV": -7.3}, "Te 5p": {"electrons_per_atom": 4.3, "centre_eV": -2.66, "lower_mark_eV": -5.3, "upper_mark_eV": -0.8}}, "shares_within_0.3_eV_of_the_valence_band_top_percent": {"Te 5p": 69, "Cu 3d": 23, "In 5p": 4, "In 5s": 1, "Te 5s": 1, "the rest": 2}, "shares_within_0.3_eV_of_the_conduction_band_bottom_percent": {"Te 5p": 40, "In 5s": 38, "Te 5s": 7, "In 5p": 7, "Cu 3d": 2, "the rest": 5}, "shares_of_the_highest_filled_state_percent": {"Te 5p": 75, "Cu 3d": 19, "In 5p": 5, "the rest": 2}, "shares_of_the_lowest_empty_state_percent": {"In 5s": 44, "Te 5p": 36, "Te 5s": 14, "Cu 3d": 2, "the rest": 4}}, "structure": {"cell": {"a": 6.21, "c": 12.395}, "sites": [["Cu", "1a", 0, 0, 0], ["In", "1b", 0.5, 0.5, 0.5], ["In", "4m", 0, 0.5, 0.2382], ["Te", "4n", 0.2244, 0.2244, 0.3845], ["Te", "4n", 0.258, 0.258, 0.8984]], "relaxed_in": "r²SCAN+rVV10", "starting_structure": "a guess, made by putting other elements into another crystal's structure, and relaxing or resizing it with learned potentials"}, "ground_state": {"method": "r²SCAN+rVV10", "program": "our DFT code", "energy_above_hull_meV_per_atom": 7, "magnetic_order": "none"}, "notes_on_the_results": {"notes": ["Part of In 5p lies far down, among the s bands, which pull its lower mark down to −11.4 eV, and can pull its centre too, which comes out at −4.65 eV, so neither is given as a value.", "The remaining notes are on the crystal's structure and ground state.", "The crystal lies 7 meV per atom above another structure of this formula, one from the Materials Project in space group C2."]}, "run_times": {"this_property": ["Our DFT code, r²SCAN+rVV10 single point with density of states (14 atoms, 75 k-points, 405-point k-mesh for the density of states): 46 s on 16 vCPUs (AMD EPYC)."]}}